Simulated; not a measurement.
{"formula": "C13H12CrO5", "space_group": "P-1", "property": "effective masses", "method": {"name": "r²SCAN+rVV10 without spin–orbit coupling or phonons, as the bare bands' conductivity masses, averaged over each edge's carriers at 300 K", "program": "The DFT code and BoltzTraP2 26.3.1"}, "notes": ["A carrier's mass is the harmonic mean over directions.", "The distance to the next band is the least at one k-point, among the states within 0.1 eV of the edge.", "A density-of-states mass gives the effective density of states at 300 K, and can lie under the conductivity mass where a band isn't parabolic.", "Values are capped at 50 mₑ. A heavier mass is only rough, and the interpolation's noise can make it far too light.", "Coordinates of k are in the reciprocal axes of the conventional cell.", "The remaining notes are on the crystal's structure and ground state.", "In a crystal of molecules, the gap in r²SCAN+rVV10 was typically 35 to 45% narrower than by G₀W₀ in our tests."], "caution": "Some of these results are doubtful; see the notes after them.", "values": {"electron_mass_mₑ": 8.5, "electron_masses_by_direction_mₑ": {"along c": 5.2, "at 11° from a": 7.6, "at 8° from the normal to the ac plane": 35}, "electron_density_of_states_mass_mₑ": 9.2, "effective_density_of_conduction_states_at_300_K_per_cm3": 7e+20, "conduction_bottom_at": "near k = (0.14, 0.29, 0.51)", "distance_to_the_next_conduction_band_eV": 0.0, "hole_mass_mₑ": "over 50", "hole_masses_by_direction_mₑ": {"at 5° from b": "over 50", "at 7° from the normal to the bc plane": "over 50", "normal to the ab plane": "over 50"}, "hole_density_of_states_mass_mₑ": 31, "effective_density_of_valence_states_at_300_K_per_cm3": 4.3e+21, "valence_top_at": "near k = (0.28, −0.06, 0.33)", "distance_to_the_next_valence_band_eV": 0.0}, "structure": {"cell": {"a": 7.087, "b": 7.001, "c": 13.685, "alpha": 76.23, "beta": 80.65, "gamma": 63.3}, "sites": [["Cr", "2i", 0.0505, 0.0491, 0.177], ["H", "2i", 0.0837, 0.0623, 0.6064], ["H", "2i", 0.144, 0.4715, 0.8135], ["H", "2i", 0.1551, 0.5683, 0.484], ["H", "2i", 0.2342, 0.158, 0.7292], ["H", "2i", 0.2655, 0.7361, 0.5058], ["H", "2i", 0.3002, 0.5633, 0.9352], ["H", "2i", 0.2908, 0.3018, 0.2442], ["H", "2i", 0.3519, 0.9037, 0.8932], ["H", "2i", 0.3469, 0.4659, 0.5762], ["H", "2i", 0.333, 0.4654, 0.3127], ["H", "2i", 0.353, 0.2094, 0.47], ["H", "2i", 0.4567, 0.0197, 0.3861], ["C", "2i", 0.0353, 0.692, 0.62], ["C", "2i", 0.1109, 0.7556, 0.7003], ["C", "2i", 0.1363, 0.9519, 0.6771], ["C", "2i", 0.1703, 0.6171, 0.7935], ["C", "2i", 0.1309, 0.8063, 0.125], ["C", "2i", 0.2231, 0.0046, 0.7461], ["C", "2i", 0.1883, 0.1531, 0.0685], ["C", "2i", 0.2141, 0.609, 0.5413], ["C", "2i", 0.2601, 0.6693, 0.8628], ["C", "2i", 0.2884, 0.8609, 0.8392], ["C", "2i", 0.2608, 0.3552, 0.3163], ["C", "2i", 0.2949, 0.8978, 0.2398], ["C", "2i", 0.3223, 0.1657, 0.4044], ["O", "2i", 0.0376, 0.4694, 0.3385], ["O", "2i", 0.1393, 0.1226, 0.4269], ["O", "2i", 0.1855, 0.645, 0.0964], ["O", "2i", 0.2776, 0.2143, -0.0011], ["O", "2i", 0.4525, 0.7892, 0.2795]], "relaxed_in": "r²SCAN+rVV10", "starting_structure": "a measured one from the Crystallography Open Database"}, "ground_state": {"method": "r²SCAN+rVV10", "program": "dft", "energy_above_hull_meV_per_atom": 305, "magnetic_order": "none"}, "notes_on_the_results": {"notes": ["Holes, whose edge lies at a point near k = (0.28, −0.06, 0.33): 75 mₑ at 5° from b, 410 at 7° from the normal to the bc plane and 2700 normal to the ab plane, with a harmonic mean of 190. Their density-of-states mass, with all bands and valleys, is 30.9 mₑ. At the edge's own wavevector, the next band lies 0.01 eV lower. Among the states within 0.1 eV of the edge, that vertical distance falls to zero.", "HSE06 puts the conduction bottom near k = (0.12, 0.23, 0.52), so the electrons' masses may differ from these.", "HSE06 puts the valence top near k = (0.12, 0.23, 0.52), so the holes' masses may differ from these.", "The remaining notes are on the crystal's structure and ground state.", "Its volume ends 5% smaller than in the measured structure from which it began. The calculation leaves out thermal and zero-point expansion."], "on_the_method": {"known_error": "We have no test on crystals of molecules or on bands as narrow as its electrons' and holes', whose masses depend strongly on the functional, and whose real carriers often hop as small polarons."}}, "run_times": {"this_property": ["r²SCAN+rVV10 single point with band energies, 6 runs (62 atoms, 18 k-points): from 13 s (bands at 56 k-points) to 1.7 min (bands at 320 k-points) on 16 vCPUs, summing to 4.4 min.", "BoltzTraP2, band interpolation and Boltzmann transport (62 atoms, 10 bands, 414 irreducible k-points): 7 s on 4 vCPUs (AMD EPYC).", "Together these used 71 vCPU-minutes."]}}